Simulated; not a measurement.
{"formula": "C9H18N4O5", "space_group": "P2_1", "property": "effective masses", "method": {"name": "r²SCAN+rVV10 without spin–orbit coupling or phonons, as the bare bands' conductivity masses, averaged over each edge's carriers at 300 K", "program": "The DFT code and BoltzTraP2 26.3.1", "known_error": "We have no test on crystals of molecules or on bands as narrow as its electrons', whose masses depend strongly on the functional, and whose real carriers often hop as small polarons."}, "notes": ["A carrier's mass is the harmonic mean over directions.", "The distance to the next band is the least at one k-point, among the states within 0.1 eV of the edge.", "Values are capped at 50 mₑ. A heavier mass is only rough, and the interpolation's noise can make it far too light.", "Coordinates of k are in the reciprocal axes of the conventional cell.", "The remaining notes are on the crystal's structure and ground state.", "In a crystal of molecules, the gap in r²SCAN+rVV10 was typically 35 to 45% narrower than by G₀W₀ in our tests."], "values": {"electron_mass_mₑ": 6.3, "electron_masses_by_direction_mₑ": {"at 6° from the normal to the bc plane": 3.0, "at 6° from c": 9.9, "along b": 28}, "electron_density_of_states_mass_mₑ": 5.8, "effective_density_of_conduction_states_at_300_K_per_cm3": 3.5e+20, "conduction_bottom_at": "zone-boundary point k = (0, 0, 0.5)", "distance_to_the_next_conduction_band_eV": 0.0, "hole_mass_mₑ": 2.8, "hole_masses_by_direction_mₑ": {"along a": 0.96, "along b": "over 50", "along c": "over 50"}, "hole_density_of_states_mass_mₑ": 6.4, "effective_density_of_valence_states_at_300_K_per_cm3": 4e+20, "valence_top_at": "zone-boundary point k = (0.5, 0, 0)", "distance_to_the_next_valence_band_eV": 0.0}, "structure": {"cell": {"a": 4.554, "b": 14.713, "c": 8.844, "beta": 90.44}, "sites": [["C", "2a", 0.0195, -0.0079, 0.2081], ["C", "2a", 0.041, 0, 0.4967], ["C", "2a", 0.0884, 0.0644, 0.1171], ["C", "2a", 0.1705, 0.9622, 0.3492], ["C", "2a", 0.2447, 0.9705, 0.6252], ["C", "2a", 0.2684, 0.7904, 0.8963], ["C", "2a", 0.2879, 0.4912, 0.9783], ["C", "2a", 0.408, 0.8309, 0.7568], ["C", "2a", 0.4628, 0.2601, 0.3533], ["H", "2a", 0.0656, 0.2246, 0.7723], ["H", "2a", 0.028, 0.6279, 0.4031], ["H", "2a", 0.0204, 0.851, 0.6239], ["H", "2a", 0.0859, 0.746, 0.8648], ["H", "2a", 0.1261, 0.623, 0.5844], ["H", "2a", 0.1162, 0.6073, 0.0906], ["H", "2a", 0.1811, 0.475, 0.4851], ["H", "2a", 0.1866, 0.844, 0.9705], ["H", "2a", 0.1663, 0.8881, 0.3567], ["H", "2a", 0.2314, 0.1273, 0.4608], ["H", "2a", 0.2618, 0.114, 0.1264], ["H", "2a", 0.2851, 0.7233, 0.2364], ["H", "2a", 0.3433, 0.3447, 0.7891], ["H", "2a", 0.3574, 0.2868, 0.638], ["H", "2a", 0.4011, 0.9825, 0.3433], ["H", "2a", 0.4273, 0.7497, 0.9597], ["H", "2a", 0.4662, 0.4759, 0.0547], ["H", "2a", 0.4118, 0.3765, 0.213], ["O", "2a", 0.1084, 0.6845, 0.2352], ["O", "2a", 0.2838, 0.2911, 0.4495], ["O", "2a", 0.3858, 0.2824, 0.7483], ["O", "2a", 0.4424, 0.0207, 0.6715], ["O", "2a", 0.4608, 0.6785, 0.6552], ["N", "2a", 0.0301, 0.1004, 0.4922], ["N", "2a", 0.1079, 0.5624, 0.0006], ["N", "2a", 0.1978, 0.8846, 0.6698], ["N", "2a", 0.2183, 0.4468, 0.853]], "relaxed_in": "r²SCAN+rVV10", "starting_structure": "a measured one from the Crystallography Open Database"}, "ground_state": {"method": "r²SCAN+rVV10", "program": "dft", "energy_above_hull_meV_per_atom": 115, "magnetic_order": "none"}, "notes_on_the_results": {"notes": ["Holes, whose edge lies at the zone-boundary point k = (0.5, 0, 0): 0.96 mₑ along a, 82 along b and 110 along c, with a harmonic mean of 2.81. Their density-of-states mass, with all bands and valleys, is 6.36 mₑ. At the edge's own wavevector, the next band lies 0.02 eV lower. Among the states within 0.1 eV of the edge, that vertical distance falls to zero.", "The remaining notes are on the crystal's structure and ground state.", "Its volume ends 6% smaller than in the measured structure from which it began. The calculation leaves out thermal and zero-point expansion."]}, "run_times": {"this_property": ["r²SCAN+rVV10 single point with band energies, 5 runs (72 atoms, 16 k-points): from 30 s (bands at 40 k-points) to 3.0 min (bands at 320 k-points) on 16 vCPUs (Intel Xeon), summing to 10 min.", "BoltzTraP2, band interpolation and Boltzmann transport (72 atoms, 4 bands, 468 irreducible k-points): 4 s on 4 vCPUs (AMD EPYC).", "Together these used 2.7 vCPU-hours."]}}